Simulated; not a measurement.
{"formula": "BaPd2In2", "space_group": "I4/mmm", "property": "orbital make-up of the electronic states", "method": {"name": "r²SCAN, with Löwdin's projections of the states", "program": "our DFT code", "known_error": "In our tests on 61 crystals, our DFT code and VASP agreed within 0.05 eV on a centre and 1 point on a share nine times in ten, but another choice of orbitals often changes a share by 10 to 60% of itself, and typically moves a centre by 0.1 eV, or by 0.3 for an early metal's d and 0.7 for a metal's p."}, "notes": ["Our DFT code projects the states on free atoms' orbitals, made orthogonal by Löwdin's method, and our own script averages over energy, so counts and shares are approximate.", "A shell's centre is the mean energy of the middle 80% of its filled states, over all its element's atoms, and its marks are the means around their 10% and 90% points. Its count includes its share of the bonds, so a formally empty shell has one too.", "Energies are from the Fermi level, and states are counted down to −12 eV, or −17 for Ba 5p, In 5s and In 5p. A shell may have gaps between its marks, so its centre is a mean and needn't be a level. Weight in a distant band can pull a mark far out, and the centre too.", "Densities of states are of both spins, and are converged to about 5%, except beside narrow peaks and in dips. Those at the Fermi level are averaged over about 0.1 eV, so beside a steep edge they take in its tail.", "The rest of the states lies in shells that aren't named, such as most elements' outer s, or in no orbital, as between the atoms. Most metals' empty p shells aren't projected on, so their neighbours' counts and shares take in part of that weight.", "The empty d shell of Ba is projected on for the shares, and not for the counts.", "The d shell of Ba is wide enough to take in part of the neighbours' states, so its weight at the Fermi level can be too high.", "These states are calculated without spin–orbit coupling, which would split Ba 5p and In 5p."], "caution": "The crystal's structure or ground state is in some doubt; see the notes after the results.", "structure": {"cell": {"a": 4.931, "c": 10.446}, "sites": [["Ba", "2a", 0, 0, 0], ["Pd", "4d", 0, 0.5, 0.25], ["In", "4e", 0, 0, 0.3533]], "relaxed_in": "r²SCAN", "starting_structure": "a calculated one from the Open Quantum Materials Database"}, "values": {"filled_shells": {"Ba 5p": {"electrons_per_atom": 6.0, "centre_eV": -13.81, "lower_mark_eV": -13.9, "upper_mark_eV": -13.5}, "Pd 4d": {"electrons_per_atom": 9.4, "centre_eV": -2.84, "lower_mark_eV": -3.8, "upper_mark_eV": -2.0}, "In 5s": {"electrons_per_atom": 1.3, "centre_eV": -5.66, "lower_mark_eV": -7.1, "upper_mark_eV": -1.5}, "In 5p": {"electrons_per_atom": 2.2, "centre_eV": -2.33, "lower_mark_eV": -5.7, "upper_mark_eV": -0.3}}, "states_at_the_fermi_level_per_eV_per_atom": 0.4, "mean_states_per_eV_per_atom_in_ranges_from_the_fermi_level": {"−1.5 to 0 eV": 0.47, "−0.3 to 0 eV": 0.49, "0 to 0.3 eV": 0.4, "0 to 1.5 eV": 0.53}, "shares_at_the_fermi_level_percent": {"In 5p": 45, "Pd 4d": 20, "Ba 5d": 17, "In 5s": 9, "the rest": 9}, "states_at_the_fermi_level_per_eV_per_atom_of_its_element": {"Ba 5d": 0.34, "Pd 4d": 0.2, "In 5s": 0.09, "In 5p": 0.45}}, "ground_state": {"method": "r²SCAN", "program": "our DFT code", "energy_above_hull_meV_per_atom": 41, "magnetic_order": "none"}, "notes_on_the_results": {"notes": ["Within 1.5 eV of the Fermi level the density of states, per eV and atom and averaged over about 0.1 eV, is highest (0.74) at +0.50 eV. Within 1.5 eV of the Fermi level it is lowest (0.31) at the lower end of that range.", "The remaining notes are on the crystal's structure and ground state.", "Another structure of this formula, one from Alexandria in space group P4/nmm, lies 23 meV per atom below the crystal."]}, "run_times": {"this_property": ["Our DFT code, r²SCAN single point with density of states, 2 runs (5 atoms, 8×8×8 k-mesh, 15×15×15 k-mesh for the density of states): 76 s each on 4 vCPUs (Intel Xeon).", "Of these, the runs added for the analysis of the shells (methods run: r²SCAN) used 5.1 vCPU-minutes.", "Of these, the runs added for the analysis of the Fermi level (methods run: r²SCAN) used 5.1 vCPU-minutes.", "A calculation may also rest on runs that weren't added for it."]}}